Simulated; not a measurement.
{"formula": "Ta2VO6", "space_group": "P4_2/mnm", "property": "surface energy and band edges", "of": {"face": "(0 0 1)", "termination": "half a plane of VO2, with TaO2 at 1.59 Å beneath it as cut"}, "method": {"name": "r²SCAN+U (U = 1 eV on V) on a slab", "program": "dft", "known_error": "Magnets with a gap are untested, and on ten faces of other crystals ionisation energies were on average 0.8 eV too low in r²SCAN and 0.4 eV off in HSE06, and up to 1.7 and 1.1 too low. No slab in those tests had a U."}, "notes": ["The slab was started in the crystal's magnetic order, and no other was tried at the face.", "The moments are sizes, for each element's outermost atoms, however deep those lie. Each is within a sphere whose radius is about 0.4 of its atom's shortest bond, so a change in that bond at the face changes the value by that alone.", "The cut leaves half of one plane on each side, and a face that ends in a whole plane can have very different values.", "The cut breaks 13.1 V–O (2.12 to 2.13 Å) and 8.8 Ta–O (2.00 Å) bonds per nm², for the two new faces together.", "With a U, the d or f electrons at a face may have several states, and no other was sought.", "The slab is bare and stoichiometric. A learned potential (PET-OMat) chose its cut and starting positions, from which r²SCAN+U relaxed it, with its middle held. A reconstruction may have been missed.", "The values leave out spin–orbit coupling.", "The remaining notes are on the crystal's structure and ground state.", "In our tests on oxides, the gap in r²SCAN with a U missed measured ones by 0.5 eV on average, and was about as often too wide as too narrow.", "r²SCAN+U can choose the wrong magnetic order, or give one to a crystal that really has none."], "caution": "Some of these results are doubtful; see the notes after them.", "structure": {"cell": {"a": 4.778, "c": 9.149}, "sites": [["Ta", "4e", 0, 0, 0.3306], ["V", "2a", 0, 0, 0], ["O", "4f", 0.313, 0.313, 0], ["O", "8j", 0.2951, 0.2951, 0.3233]], "relaxed_in": "r²SCAN+U (U = 1 eV on V)", "starting_structure": "a measured one from the Crystallography Open Database", "slab": {"atoms": 108, "thickness_A": 27.4, "surface_cell": {"a": 4.78, "b": 9.56, "gamma": 90.0}}}, "values": {"surface_energy_J_per_m2": 1.61, "ionisation_energy_eV": 4.24, "electron_affinity_eV": 3.39, "gap_at_face_eV": 0.85, "tensile_surface_stress_averaged_over_directions_N_per_m": -1.4, "outer_atoms_move_out_from_slab_middle_A": {"V": 0.12, "O": 0.09}, "moment_within_spheres_of_topmost_atoms_μB": {"V": 1.97}, "their_moment_within_spheres_in_the_crystal_μB": {"V": 2.15}}, "ground_state": {"method": "r²SCAN+U", "program": "dft", "energy_above_hull_meV_per_atom": 0, "magnetic_order": "antiferromagnetic"}, "notes_on_the_results": {"notes": ["Relaxing forms new V–O bonds of 1.96 Å in place of severed ones.", "It moves O atoms by up to 1.7 Å, so the values are of a face that has rearranged, and may no longer end as it was cut.", "A calculation of the band edges in HSE06 failed.", "The remaining notes are on the crystal's structure and ground state.", "Its volume ends 5% larger than in the measured structure from which it began, which is beyond the usual error.", "The lowest calculated mixture of competing phases rests on the fitted energy of V, with which that metal's compounds are usually off by 0.1 eV for each of its atoms, and seldom by over 0.3. Alloys and other metal-rich compounds of V are left out in r²SCAN+U, and one of them might lower the mixture."]}, "run_times": {"this_property": ["The learned potential PET-OMat, first guess at the structure, which DFT may not use (36 atoms): 10 s on 4 vCPUs (Intel Xeon).", "The learned potential PET-OMat, screening and relaxations of candidate slabs, 4 runs: from 76 s (at most 96 atoms, 1 face) to 15 min (at most 200 atoms, 9 faces) on 16 vCPUs (AMD EPYC), summing to 20 min.", "r²SCAN+U relaxation in a fixed cell, 3 runs (spin-polarised, cell with vacuum): from 23 min (108 atoms, 15 k-points, 5 steps) to 56 min (144 atoms, 6 k-points, 9 steps) on 32 vCPUs, summing to 2.2 h.", "r²SCAN+U relaxation in a fixed cell, 3 runs (15 k-points, spin-polarised, cell with vacuum): from 8.7 min (72 atoms, 6 steps) to 59 min (72 atoms, 8 steps) on 16 vCPUs, summing to 96 min.", "r²SCAN+U single point, 5 runs (spin-polarised, cell with vacuum): from 7.0 min (144 atoms, 4 k-points) to 36 min (216 atoms, 12 k-points) on 32 vCPUs, summing to 83 min.", "r²SCAN+U single point, 7 runs (spin-polarised): from 71 s (36 atoms, 72 k-points) to 13 min (72 atoms, 24 k-points, cell with vacuum) on 16 vCPUs, summing to 31 min.", "r²SCAN+U single point with band energies, out of memory (216 atoms, 12 k-points, bands at 12 k-points, spin-polarised, cell with vacuum): 28 min on 32 vCPUs (Intel Xeon).", "HSE06 single point with band energies (36 atoms, 45 k-points, bands at 2 k-points, spin-polarised): 5.2 min on 32 vCPUs (AMD EPYC).", "r²SCAN+U single point with band energies, 2 runs (36 atoms, bands at 1 k-point, spin-polarised): 17 s (45 k-points) and 41 s (54 k-points) on 16 vCPUs.", "r²SCAN+U single point with band energies, 2 runs (108 atoms, spin-polarised, cell with vacuum): 13 min (18 k-points, bands at 22 k-points) and 13 min (24 k-points, bands at 18 k-points) on 32 vCPUs (AMD EPYC).", "HSE06 single point, out of memory (144 atoms, 4 k-points, spin-polarised, cell with vacuum): 72 s on 16 vCPUs (AMD EPYC).", "HSE06 single point, unfinished, 2 runs (72 atoms, 8 k-points, spin-polarised, cell with vacuum): 7.5 h each on 16 vCPUs (AMD EPYC).", "Together these used 425 vCPU-hours.", "These runs were for 3 cuts of its faces together."]}}